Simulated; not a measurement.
{"formula": "BaCu2SnS4", "space_group": "P3_121", "property": "phonon spectrum", "method": {"name": "harmonic phonons by finite displacements in r²SCAN", "program": "The DFT code for the forces and phonopy 4.13 for the interpolation, with our own scripts for the force constants and sums", "known_error": "In our tests of r²SCAN on insulators without moments, the highest optical frequency at Γ, without any longitudinal shift, was typically 1.3% from the measured one (91 crystals) and the entropy at 298 K 1.2% (62), with nine in ten within about 6 and 4%, but one soft polar mode was 30% too low."}, "notes": ["The force constants are from frozen waves at 4 distinct wavevectors, on a superlattice that is at least 12 Å across.", "The LO–TO splitting is from Born charges and ε∞ found by perturbation theory with r²SCAN.", "The optical frequencies at Γ are without the shift of the longitudinal modes.", "The sums over the modes are given whether or not the crystal survives to each temperature, and leave out anharmonicity and thermal expansion.", "An instability between the calculated wavevectors could be missed, as could a weak one to a uniform strain.", "The Debye temperature is that of a Debye spectrum with the same mean frequency, and can lie far from the usual one, which rests on the sound waves.", "The dispersion's lines are in the reciprocal axes of the conventional cell, and run from Γ up to the wave that doubles the primitive cell. A point with * is interpolated, which is least sure for the lowest branches, and can make a real mode imaginary. At ζ = 0 the longitudinal modes have their shift for that direction.", "The values leave out spin–orbit coupling.", "The remaining notes are on the crystal's structure and ground state.", "r²SCAN puts Cu's and Ag's filled d levels too high, so such a compound's gap is typically 0.6 to 1.1 eV too narrow, and can close."], "structure": {"cell": {"a": 6.389, "c": 15.718}, "sites": [["Ba", "3a", 0.4261, 0, "1/3"], ["Cu", "6c", 0.0635, 0.4321, 0.4214], ["Sn", "3b", 0.2945, 0, "5/6"], ["S", "6c", 0.0601, 0.5582, 0.0469], ["S", "6c", 0.1124, 0.7653, 0.502]], "relaxed_in": "r²SCAN", "starting_structure": "a calculated one from the Materials Project"}, "values": {"has_imaginary_modes": false, "highest_frequency_cm-1": 365, "optical_frequencies_at_gamma_cm-1": [44, 48, 48, 55, 63, 65, 68, 68, 74, 74, 77, 77, 77, 78, 78, 83, 87, 87, 92, 92, 93, 95, 101, 101, 118, 124, 124, 131, 131, 131, 132, 134, 134, 160, 160, 168, 170, 179, 179, 185, 185, 190, 191, 201, 201, 239, 239, 240, 242, 250, 250, 252, 253, 253, 282, 283, 283, 315, 315, 319, 335, 335, 338, 346, 347, 350, 350, 358, 358], "highest_longitudinal_frequency_at_gamma_cm-1": 365, "frequencies_at_zone_boundary_cm-1": {"A": [24, 26, 26, 28, 47, 47, 62, 62, 66, 66, 69, 69, 69, 74, 76, 76, 77, 81, 82, 82, 86, 93, 93, 95, 95, 102, 109, 121, 121, 123, 131, 132, 132, 132, 133, 133, 158, 164, 164, 174, 174, 180, 184, 189, 189, 200, 201, 201, 238, 241, 241, 251, 251, 251, 251, 253, 253, 282, 283, 283, 315, 317, 317, 332, 341, 341, 350, 350, 350, 353, 353, 360], "M": [49, 54, 58, 58, 61, 63, 66, 67, 69, 70, 71, 72, 73, 74, 76, 79, 80, 82, 83, 85, 86, 91, 95, 97, 99, 110, 111, 115, 118, 122, 123, 128, 134, 136, 138, 143, 156, 160, 165, 170, 178, 178, 184, 186, 189, 197, 199, 205, 239, 241, 245, 246, 253, 255, 255, 258, 260, 262, 270, 282, 318, 321, 329, 331, 331, 341, 344, 344, 351, 353, 353, 356], "L": [51, 54, 59, 60, 62, 63, 64, 66, 67, 70, 71, 72, 74, 75, 76, 79, 79, 82, 82, 83, 88, 89, 92, 100, 105, 107, 112, 112, 117, 122, 126, 127, 134, 137, 138, 143, 157, 161, 163, 171, 177, 179, 185, 186, 187, 196, 200, 204, 239, 240, 245, 247, 253, 255, 255, 258, 261, 261, 270, 282, 317, 324, 328, 329, 335, 336, 345, 348, 349, 351, 354, 356]}, "dispersion_cm-1": {"(ζ, 0, 0)": {"ζ = 0": [0, 0, 0, 44, 48, 48, 55, 63, 65, 68, 68, 74, 74, 77, 77, 77, 78, 79, 83, 87, 87, 92, 92, 93, 95, 101, 102, 118, 124, 124, 131, 131, 131, 132, 134, 134, 160, 161, 168, 170, 179, 183, 185, 187, 190, 191, 201, 210, 239, 240, 242, 245, 250, 250, 252, 253, 258, 282, 283, 283, 315, 315, 319, 335, 336, 338, 346, 347, 350, 353, 358, 365], "ζ = 1/4*": [34, 35, 47, 54, 56, 58, 61, 65, 68, 69, 71, 73, 74, 75, 76, 79, 80, 81, 82, 83, 86, 88, 93, 99, 99, 102, 103, 115, 118, 124, 128, 131, 132, 135, 136, 141, 158, 160, 168, 169, 178, 181, 185, 185, 190, 194, 201, 207, 239, 241, 244, 245, 249, 250, 253, 255, 260, 274, 278, 282, 316, 318, 324, 331, 335, 342, 344, 345, 351, 353, 356, 360], "ζ = 1/2": [49, 54, 58, 58, 61, 63, 66, 67, 69, 70, 71, 72, 73, 74, 76, 79, 80, 82, 83, 85, 86, 91, 95, 97, 99, 110, 111, 115, 118, 122, 123, 128, 134, 136, 138, 143, 156, 160, 165, 170, 178, 178, 184, 186, 189, 197, 199, 205, 239, 241, 245, 246, 253, 255, 255, 258, 260, 262, 270, 282, 318, 321, 329, 331, 331, 341, 344, 344, 351, 353, 353, 356]}, "(ζ, ζ, 0)": {"ζ = 0": [0, 0, 0, 44, 48, 48, 55, 63, 65, 68, 68, 74, 74, 77, 77, 77, 78, 79, 83, 87, 87, 92, 92, 93, 95, 101, 102, 118, 124, 124, 131, 131, 131, 132, 134, 134, 160, 161, 168, 170, 179, 183, 185, 187, 190, 191, 201, 210, 239, 240, 242, 245, 250, 250, 252, 253, 258, 282, 283, 283, 315, 315, 319, 335, 336, 338, 346, 347, 350, 353, 358, 365], "ζ = 1/3*": [55, 55, 63, 63, 63, 64, 66, 66, 68, 70, 70, 73, 73, 76, 77, 79, 79, 81, 83, 83, 83, 91, 91, 93, 113, 114, 114, 116, 117, 117, 124, 130, 130, 138, 138, 139, 158, 158, 166, 172, 176, 176, 186, 186, 189, 198, 198, 204, 241, 242, 242, 249, 249, 249, 257, 258, 258, 272, 272, 275, 322, 322, 328, 329, 329, 341, 344, 346, 352, 352, 354, 354], "ζ = 1/2": [49, 54, 58, 58, 61, 63, 66, 67, 69, 70, 71, 72, 73, 74, 76, 79, 80, 82, 83, 85, 86, 91, 95, 97, 99, 110, 111, 115, 118, 122, 123, 128, 134, 136, 138, 143, 156, 160, 165, 170, 178, 178, 184, 186, 189, 197, 199, 205, 239, 241, 245, 246, 253, 255, 255, 258, 260, 262, 270, 282, 318, 321, 329, 331, 331, 341, 344, 344, 351, 353, 353, 356]}, "(0, 0, ζ)": {"ζ = 0": [0, 0, 0, 44, 48, 48, 55, 64, 65, 68, 68, 74, 74, 77, 77, 77, 78, 78, 83, 87, 87, 92, 92, 93, 95, 101, 101, 120, 124, 124, 131, 131, 131, 133, 133, 133, 160, 160, 168, 170, 179, 179, 185, 185, 191, 201, 201, 201, 239, 239, 242, 250, 250, 252, 253, 253, 253, 283, 283, 283, 315, 315, 319, 335, 335, 346, 347, 350, 350, 351, 358, 358], "ζ = 1/4*": [13, 13, 24, 37, 38, 57, 60, 64, 65, 65, 69, 69, 73, 74, 77, 77, 78, 80, 82, 83, 86, 91, 94, 94, 98, 100, 105, 120, 122, 124, 131, 131, 132, 133, 133, 133, 159, 162, 167, 172, 177, 180, 185, 187, 190, 200, 201, 201, 238, 240, 242, 250, 251, 252, 252, 253, 254, 282, 283, 283, 315, 316, 318, 333, 338, 343, 349, 350, 350, 351, 356, 360], "ζ = 1/2": [24, 26, 26, 28, 47, 47, 62, 62, 66, 66, 69, 69, 69, 74, 76, 76, 77, 81, 82, 82, 86, 93, 93, 95, 95, 102, 109, 121, 121, 123, 131, 132, 132, 132, 133, 133, 158, 164, 164, 174, 174, 180, 184, 189, 189, 200, 201, 201, 238, 241, 241, 251, 251, 251, 251, 253, 253, 282, 283, 283, 315, 317, 317, 332, 341, 341, 350, 350, 350, 353, 353, 360]}}, "density_of_states": {"bin_width_cm-1": 20, "percent_of_modes": [0, 1, 5, 17, 11, 6, 9, 3, 6, 6, 3, 1, 10, 4, 1, 2, 6, 9, 0]}, "mean_frequency_cm-1": 174, "mean_frequency_by_element_cm-1": {"Ba": 86, "Cu": 106, "Sn": 143, "S": 237}, "debye_temperature_of_the_mean_frequency_K": 333, "widest_gap_cm-1": 31, "branch_groups": [{"branches": 36, "range_cm-1": [0, 143], "kinetic_energy_percent": {"Cu": 45, "Ba": 23, "Sn": 19, "S": 13}}, {"branches": 12, "range_cm-1": [156, 210], "kinetic_energy_percent": {"S": 87}}, {"branches": 12, "range_cm-1": [238, 283], "kinetic_energy_percent": {"S": 89}}, {"branches": 12, "range_cm-1": [314, 365], "kinetic_energy_percent": {"S": 87, "Sn": 13}}], "zero_point_energy_meV_per_atom": 32.3, "vibrational_free_energy_meV_per_atom": {"50 K": 32, "100 K": 27, "200 K": 6, "298 K": -25, "600 K": -162, "1000 K": -404}, "vibrational_entropy_J_per_K_mol_atoms": {"50 K": 4.7, "100 K": 12.9, "200 K": 25.9, "298 K": 34.8, "600 K": 51.5, "1000 K": 64.1}, "isochoric_heat_capacity_J_per_K_mol_atoms": {"50 K": 8.3, "100 K": 15.5, "200 K": 21.4, "298 K": 23.2, "600 K": 24.5, "1000 K": 24.8}, "isochoric_specific_heat_at_298_K_J_per_g_K": 0.363, "mean_on_site_force_constant_N_per_m": {"Ba": 70, "Cu": 52, "Sn": 212, "S": 120}, "rms_displacement_along_one_axis_at_298_K_Å": {"Ba": 0.106, "Cu": 0.129, "Sn": 0.093, "S": 0.101}, "rms_displacement_along_one_axis_at_0_K_Å": {"Ba": 0.041, "Cu": 0.054, "Sn": 0.038, "S": 0.053}, "rms_displacement_by_axis_at_298_K_Å": {"Ba": {"c": 0.101, "perpendicular to c": 0.108}, "Cu": {"c": 0.132, "perpendicular to c": 0.127}, "Sn": {"c": 0.092, "perpendicular to c": 0.093}, "S": {"c": 0.099, "perpendicular to c": 0.101}}}, "measured": ["Measured: Debye temperature 275 K (from the low-temperature heat capacity, on a polycrystal)."], "ground_state": {"method": "r²SCAN", "program": "dft", "energy_above_hull_meV_per_atom": 0, "magnetic_order": "none"}, "notes_on_the_results": {"notes": ["The zone's boundary is listed only where a wave doubles the cell. The softest mode there has 31% of its kinetic energy on Ba, 26% on Cu, 24% on S and 19% on Sn, and moves the atoms mostly perpendicular to c."]}, "run_times": {"this_property": ["r²SCAN single point, 112 runs: from 25 s (24 atoms, 192 k-points) to 3.2 min (48 atoms, 96 k-points) on 16 vCPUs, summing to 3.8 h.", "r²SCAN DFPT permittivity and Born charges with their ground state (24 atoms, 72 k-points, further k-points of its own for the field's response): 3.2 min on 16 vCPUs (AMD EPYC).", "phonopy, phonon spectrum and thermal properties from given force constants (24 atoms): 6 s on 4 vCPUs (AMD EPYC).", "phonopy, phonon density of states from given force constants (24 atoms): 4 s on 4 vCPUs (Intel Xeon).", "phonopy, phonon dispersion from given force constants (24 atoms): 2 s on 4 vCPUs (AMD EPYC).", "Together these used 62 vCPU-hours."]}}